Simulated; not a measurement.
{"formula": "HfS2", "space_group": "R-3m", "property": "point defect", "of": {"defect": "S vacancy"}, "method": {"name": "DD-RSH-CAM supercell at one k-point, with the atoms held where r²SCAN+rVV10 left them after a search in PBEsol, and corrected for its size", "program": "VASP 6.6.1, with our DFT code for the band gap and the permittivities, and pydefect 0.10.1 for the correction", "known_error": "Seven anion vacancies' levels were 0.2 eV from measured ones on average."}, "notes": ["Charges from +2 to 0 were calculated, in a supercell of 48 atoms whose images lie 10.3 Å apart. There, at one mean-value k-point, away from Γ, VASP relaxed five defect structures with PBEsol, and then, with r²SCAN+rVV10, the best at each charge that the defect held. A relaxation stops, often at its first step in the second functional, once it is predicted to gain under 4 meV more in the first or 8 meV in the second, and that gain is counted. One that runs out of steps may have up to 50 meV left. The size correction (after Kumagai and Oba) uses a static permittivity of 5 to 36 by axis.", "A shallow level's depth isn't the hybrid's own, since the model takes its mass and permittivity from the study in r²SCAN.", "The remaining notes are on the crystal's structure and ground state.", "The gap in r²SCAN+rVV10 is typically 20 to 30% too narrow, by our tests."], "caution": "Some of these results are doubtful; see the notes after them.", "values": {"host_band_gap_eV": 2.03, "stable_charges": [2, 1, 0], "further_charges_may_be_stable": true, "transition_levels": [{"charges": "+2/+1", "above_valence_band_eV": 1.95, "below_conduction_band_eV": 0.08, "kind": "shallow donor"}, {"charges": "+1/0", "above_valence_band_eV": 2.01, "below_conduction_band_eV": 0.02, "kind": "shallow donor"}]}, "structure": {"cell": {"a": 3.633, "c": 18.021}, "sites": [["Hf", "3a", 0, 0, 0], ["S", "6c", 0, 0, 0.2536]], "relaxed_in": "r²SCAN+rVV10", "starting_structure": "a calculated one from the Alexandria database"}, "ground_state": {"method": "r²SCAN+rVV10", "program": "our DFT code", "energy_above_hull_meV_per_atom": 7, "magnetic_order": "none"}, "notes_on_the_results": {"notes": ["VASP then ran DD-RSH-CAM on two of the defect's structures and on the perfect cell, with the atoms held. Those are the states that were stable in r²SCAN or might become so, and the hybrid hasn't tested any other charge. The valence-band top is the perfect cell's highest level, moved by r²SCAN's step from its k-point to the true top, and the gap of 2.0 eV is DD-RSH-CAM's by our DFT code. These values leave out spin–orbit coupling, which hardly changes the ground state's gap. DD-RSH-CAM's share of exact exchange falls from 100% at short range to 14% at long range, which is the inverse of the crystal's electronic permittivity, and is half way between at 0.4 Å. Where a band edge is made of d levels whose shell isn't full, DD-RSH-CAM's gap can be far too wide: by 1 to 3 eV in the monoxides from MnO to NiO (Liu et al., 2020, J. Phys.: Condens. Matter 32, 015502). In our tests it is 0.7 eV too wide in TiO₂, whose shell is empty, and in LiCoO₂, whose cobalt has no moment, it is 6.5 eV where HSE06 gives 4.2.", "As the Fermi level rises through the gap, the defect's charge goes from +2 to +1, then 0. (+2/+1) is shallow: no deeper state of its electron was found, and a hydrogen-like model with a calculated band mass of 0.48 free-electron masses binds it by roughly 0.076 eV. (+1/0) is shallow: no deeper state of its electron was found, and a hydrogen-like model with a calculated band mass of 0.48 free-electron masses binds it by roughly 0.019 eV. No negative state was found to be stable in the gap.", "Counting from the valence-band top, the study from r²SCAN+rVV10's energies, in HSE06's gap of 1.8 eV, has (+2/+1) shallow, about 0.076 eV from the conduction-band bottom by a hydrogen-like model; (+1/0) shallow, about 0.019 eV from the conduction-band bottom by a hydrogen-like model.", "At a charge of +2, its 3 nearest Hf (at first 2.54 Å away) move about 0.35 Å outwards.", "In DD-RSH-CAM some of the charge is in a band at a charge of +1, so that state is left out.", "No run was made at a negative charge, since the search stops where PBEsol shows no level of the defect's own for more electrons, so such a state isn't ruled out.", "These further numbers aren't settled. A state at a charge of +1 isn't counted, since some of the charge is in a band. If it is counted, then by DD-RSH-CAM's own states, at +2 and +1, (+2/+1) lies 0.20 eV below the conduction-band bottom. The energy of so spread an electron depends on the cell. At its one k-point, the perfect crystal's lowest empty level lies 0.31 eV above the conduction-band bottom, and the electron gains up to 0.24 eV by exchange with itself.", "The remaining notes are on the crystal's structure and ground state.", "The crystal lies 7 meV per atom above another structure of this formula, in space group P-3m1."]}, "run_times": {"this_property": ["Our DFT code, r²SCAN DFPT permittivity and Born charges with their ground state (3 atoms, 242 k-points, further k-points of its own for the field's response): 16 s on 4 vCPUs (AMD EPYC).", "Our DFT code, RPA@r²SCAN dielectric matrix at one q-point with its ground state (3 atoms, 16 k-points, 616 empty bands, 150 eV screening cutoff): 5 s on 4 vCPUs (AMD EPYC).", "Our DFT code, DD-RSH-CAM single point (3 atoms, 256 k-points): 21 s on 16 vCPUs (AMD EPYC).", "Our DFT code, DD-RSH-CAM's screened stand-in single point with band energies (3 atoms, 256 k-points, bands at 3 k-points): 23 s on 16 vCPUs (AMD EPYC).", "Our DFT code, r²SCAN single point, 2 runs (3 atoms): 3 s (196 k-points) and 4 s (500 k-points) on 4 vCPUs (AMD EPYC).", "Our DFT code, r²SCAN single point with band energies, 3 runs (3 atoms): from 5 s (196 k-points, bands at 16 k-points) to 6 s (196 k-points, bands at 99 k-points) on 4 vCPUs (AMD EPYC), summing to 16 s.", "Our DFT code, HSE06 single point with band energies (3 atoms, 256 k-points, bands at 3 k-points): 31 s on 16 vCPUs (AMD EPYC).", "Our DFT code, r²SCAN DFPT Γ-point phonons, permittivity and Born charges with their ground state (3 atoms, 242 k-points, further k-points of its own for the field's response): 21 s on 4 vCPUs (AMD EPYC).", "pydefect, finite-size charge corrections, 6 runs: 2 to 3 s each on 4 vCPUs (AMD EPYC), summing to 17 s.", "Its runs, timed or not, include those on the perfect crystal, and the semilocal search for the defect's structures."]}}